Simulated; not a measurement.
{"formula": "ErMn2Si2", "space_group": "I4/mmm", "property": "surface energy and work function", "of": {"face": "(1 0 1)", "terminations": ["Mn, with Si at 0.48 Å beneath it as cut", "Er, with Mn at 0.90 Å beneath it as cut"]}, "method": {"name": "r²SCAN on a slab", "program": "our DFT code", "known_error": "In our r²SCAN tests on four faces of Fe and Ni, work functions were 0.25 to 1.0 eV too low, and Fe's mean surface energy matched measurement; other magnets' are untested."}, "notes": ["The slab was started in the crystal's magnetic order, and no other was tried at the face.", "The surface stress is rough: in our test on one face of a metal, it went from 0.8 to 1.9 N/m with the mesh and the thickness.", "The moments are sizes, for each element's outermost atoms, however deep those lie. Each is within a sphere whose radius is about 0.4 of its atom's shortest bond, so a change in that bond at the face changes the value by that alone.", "The cut breaks 18.7 Er–Mn (3.24 Å), 18.7 Er–Si (2.99 Å), 9.3 Mn–Mn (2.73 Å) and 9.3 Mn–Si (2.38 Å) bonds per nm², for the two new faces together.", "The slab's two sides differ, so its energy and stress are their means, and any pair of numbers is in the order of the terminations.", "The slab is bare and stoichiometric. A learned potential (PET-OMat) chose its cut and starting positions, from which r²SCAN relaxed it, with its middle held. A reconstruction may have been missed, and no other thickness was tried.", "The remaining notes are on the crystal's structure and ground state.", "Er is calculated as trivalent, with its 4f electrons held in the core, so their moment and levels are left out. Its PAW file is pslibrary's, regenerated with an added f projector that was set by agreement with VASP.", "r²SCAN can give a metal moments that are too large, or that the real one lacks, and can choose the wrong order."], "values": {"mean_surface_energy_J_per_m2": 2.0, "work_function_eV": [4.09, 3.08], "mean_tensile_surface_stress_averaged_over_directions_N_per_m": -0.6, "outer_atoms_move_out_from_slab_middle_A": [{"Mn": -0.06}, {"Er": -0.2}], "moment_within_spheres_of_topmost_atoms_μB": [{"Mn": 3.48}, {"Mn": 3.16}], "their_moment_within_spheres_in_the_crystal_μB": [{"Mn": 2.35}, {"Mn": 2.35}]}, "structure": {"cell": {"a": 3.855, "c": 10.426}, "sites": [["Er", "2a", 0, 0, 0], ["Mn", "4d", 0, 0.5, 0.25], ["Si", "4e", 0, 0, 0.3832]], "relaxed_in": "r²SCAN", "starting_structure": "a calculated one from the Materials Project", "slab": {"atoms": 30, "thickness_A": 10.8, "surface_cell": {"a": 3.85, "b": 11.12, "gamma": 90.0}}}, "ground_state": {"method": "r²SCAN", "program": "our DFT code", "energy_above_hull_meV_per_atom": 0, "magnetic_order_without_4f_moments": "antiferromagnetic"}, "notes_on_the_results": {"notes": ["Another cut of this face gives 2.0 J/m²."]}, "run_times": {"this_property": ["The learned potential PET-OMat, first guess at the structure, which DFT may not use (10 atoms): 7 s on 4 vCPUs (Intel Xeon).", "The learned potential PET-OMat, screening and relaxations of candidate slabs, 3 runs (at most 96 atoms): from 35 s (1 face) to 2.5 min (13 faces) on 16 vCPUs (AMD EPYC), summing to 4.1 min.", "Our DFT code, r²SCAN relaxation in a fixed cell, 2 runs (spin-polarised, cell with vacuum, 5 steps): 48 s (10 atoms, 100 k-points) and 4.0 min (20 atoms, 50 k-points) on 4 vCPUs (Intel Xeon).", "Our DFT code, r²SCAN relaxation in a fixed cell, 2 runs (30 atoms, 40 k-points, spin-polarised, cell with vacuum, 5 steps): 1.7 to 2.9 min each on 16 vCPUs.", "Our DFT code, r²SCAN relaxation in a fixed cell (40 atoms, 30 k-points, spin-polarised, cell with vacuum, 5 steps): 7 s on one H100 GPU.", "Our DFT code, r²SCAN single point, 5 runs (spin-polarised): from 52 s (10 atoms, 1,575 k-points) to 6.0 min (20 atoms, 120 k-points, cell with vacuum) on 4 vCPUs (Intel Xeon), summing to 14 min.", "Our DFT code, r²SCAN single point, 4 runs (spin-polarised): from 46 s (10 atoms, 1,350 k-points) to 2.5 min (30 atoms, 75 k-points, cell with vacuum) on 16 vCPUs (Intel Xeon), summing to 6.5 min.", "Together these used 5.4 vCPU-hours and 7 s of an H100.", "These runs were for 5 cuts of its faces together."]}}